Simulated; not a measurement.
{"material": "TaSn₂ on ZnSe(001)", "family": "metallic compounds on III–V and II–VI semiconductors", "design": {"semiconductor": "ZnSe", "face": "(001)", "contact": "TaSn2"}, "name": "TaSn₂ on ZnSe(001)", "semiconductor": "ZnSe", "semiconductor_face": "(001)", "contact": "TaSn2", "contact_structure": "relaxed from COD 1527604", "contact_space_group": "Fddd", "spin": "none, so any magnetic order is left out", "terminating_element": null, "segregated_element": null, "method": "Periodic cells of alternating semiconductor and contact, each with two interfaces and its own orientation of the contact, which takes the strain. The learned potential PET-MAD chose each cell's endings and arrangement. Our DFT code then relaxed all but the semiconductor's middle in r²SCAN (PAW, 480 eV). A barrier joins r²SCAN's Fermi level to the bulk's HSE06 band edges through the electrostatic potential in that middle, with spin–orbit coupling in the valence edge. It and the interface energy are means of the cell's two interfaces. The interface energy is against the bulk semiconductor and the strained contact, whose strain energy is the learned potential's, at the chemical potentials given, which are in the middle of any range that is left free, and against the pure element for any added atoms. That with no reservoir has each cell at the potentials that favour it least, of those that the two crystals allow. A relaxation has settled once its forces are under 0.12 eV/Å and the next step promises under 0.03 eV, or once they are under 0.35 eV/Å and two steps have gained under 0.03 eV.", "check_against_measurements": {"summary": "This method failed its comparison with measurements on such contacts. Against 47 published barriers of cleanly laid contacts on III–V crystals, nearly all pure metals and two on an antimony-covered face, it was 0.30 eV off (root mean square), and 0.19 eV too low on average. The difference between two contacts on one crystal was 0.22 eV off, which is worse than the 0.17 eV of predicting none, though the difference between two semiconductors under one metal did beat that. These compounds, the ordered alloys and interface energies are unchecked. So these values are this method's, and aren't known to be a real contact's.", "properties": {}}, "notes": ["every interface is clean and at 0 K; the search lets the outer 3 to 4 Å of each crystal mix, which for a reactive metal can take up most or all of the contact, as that may be only 11 Å thick", "the search is short and can miss the lowest arrangement, and the barriers have no image lowering or band bending", "the k-mesh is shifted to leave out the zone's centre, so states at a band's very edge aren't sampled; a negative barrier means that the Fermi level lies in the band, and its size is rough", "VASP supplied the band edges' small steps from the k-mesh to the true extrema, and the spin–orbit shift", "the comparison with measurements above has no II–VI crystal; in a separate one, electron barriers on ZnS, ZnTe and CdTe were nearly 0.4 eV too low"], "caution": "Some of these results are doubtful; see the notes after them.", "electron_barrier_eV": 1.15, "hole_barrier_eV": 1.14, "hse06_band_gap_eV": 2.29, "interface_energy_J_per_m2": 0.67, "interface_energy_with_no_reservoir_J_per_m2": 1.16, "values_are": "means over the cells", "cells_without_a_result": 0, "barrier_standard_error_eV": 0.13, "barrier_standard_error_is": "from these cells' scatter", "chemical_potentials_against_the_elements_eV": {"Zn": -0.85, "Se": -0.85, "Ta": -0.11, "Sn": -0.06}, "cells": [{"contact_face": "(011)", "contact_strains_percent": [4.9, -0.1], "area_angstrom2": 64.2, "formula": "Se36Sn24Ta9Zn32", "electron_barrier_eV": 0.91, "hole_barrier_eV": 1.38, "interface_energy_J_per_m2": 0.63, "k_mesh": [6, 2, 1], "largest_force_eV_per_angstrom": 0.081, "relaxation_settled": true, "thickest_mixed_layer_angstrom": 0.0, "contact_atoms": 33, "contact_atoms_over_3.6_angstrom_from_the_semiconductors": 24, "structure_from_the_learned_potential": {"lattice_angstrom": [[4.007, 4.007, 0.0], [-8.015, 8.015, 0.0], [4.341, -3.502, 37.304]], "species": ["Sn", "Sn", "Ta", "Ta", "Sn", "Sn", "Sn", "Sn", "Sn", "Ta", "Sn", "Se", "Se", "Se", "Se", "Zn", "Zn", "Zn", "Zn", "Se", "Se", "Se", "Se", "Zn", "Zn", "Zn", "Zn", "Se", "Se", "Se", "Se", "Zn", "Zn", "Zn", "Zn", "Se", "Se", "Se", "Se", "Zn", "Zn", "Zn", "Zn", "Se", "Se", "Se", "Se", "Zn", "Zn", "Zn", "Zn", "Se", "Se", "Se", "Se", "Zn", "Zn", "Zn", "Zn", "Se", "Se", "Se", "Se", "Zn", "Zn", "Zn", "Zn", "Se", "Se", "Se", "Se", "Zn", "Zn", "Zn", "Zn", "Se", "Se", "Se", "Se", "Sn", "Sn", "Sn", "Sn", "Sn", "Sn", "Ta", "Ta", "Sn", "Sn", "Sn", "Sn", "Ta", "Ta", "Sn", "Sn", "Sn", "Sn", "Ta", "Ta", "Sn", "Sn"], "cartesian_positions_angstrom": [[-2.556, 9.711, -16.062], [0.474, 5.085, -15.839], [-5.129, 8.419, -15.417], [-2.078, 3.513, -15.303], [-0.068, 1.165, -15.158], [-2.936, 6.285, -15.089], [2.555, 2.857, -13.877], [-0.465, 7.764, -13.539], [-6.001, 6.812, -13.348], [-3.42, 8.396, -13.233], [-0.267, 3.632, -13.037], [-3.842, 6.263, -11.49], [0.021, 5.903, -11.438], [-0.031, 1.69, -11.279], [-4.077, 9.996, -11.228], [-1.912, 6.036, -9.947], [1.997, 5.968, -9.924], [-5.887, 6.1, -9.964], [1.894, 1.982, -9.828], [-2.03, 4.012, -8.557], [-1.949, 8.062, -8.567], [1.974, 3.999, -8.463], [-6.005, 7.999, -8.443], [-3.952, 8.022, -7.104], [-0.045, 4.007, -7.082], [-4.0, 4.018, -7.088], [3.99, 3.988, -7.053], [-0.009, 2.004, -5.667], [-0.006, 6.015, -5.677], [-3.995, 6.022, -5.68], [-4.004, 10.0, -5.659], [-6.011, 6.011, -4.25], [2.004, 2.004, -4.25], [-2.004, 2.004, -4.25], [-2.004, 6.011, -4.25], [-6.011, 8.014, -2.834], [2.004, 4.007, -2.834], [-2.004, 4.007, -2.834], [-2.004, 8.014, -2.834], [0.0, 8.014, -1.417], [-4.007, 8.014, -1.417], [4.007, 4.007, -1.417], [0.0, 4.007, -1.417], [-4.007, 6.011, 0.0], [-4.007, 10.018, 0.0], [0.0, 2.004, 0.0], [0.0, 6.011, 0.0], [-2.004, 2.004, 1.417], [-2.004, 6.011, 1.417], [-2.004, 10.018, 1.417], [2.004, 2.004, 1.417], [-2.004, 4.007, 2.834], [-2.004, 8.014, 2.834], [-6.011, 8.014, 2.834], [2.004, 4.007, 2.834], [4.007, 4.007, 4.25], [0.0, 4.007, 4.25], [0.0, 8.014, 4.25], [-4.007, 8.014, 4.25], [-0.012, 2.005, 5.671], [-0.012, 6.011, 5.674], [-4.0, 6.011, 5.674], [-3.999, 10.017, 5.673], [2.0, 2.005, 7.063], [1.988, 6.014, 7.076], [-2.007, 6.021, 7.095], [-1.991, 10.001, 7.083], [-5.986, 8.01, 8.474], [-2.038, 4.008, 8.523], [1.998, 4.011, 8.494], [-1.976, 8.011, 8.548], [-0.015, 4.003, 9.876], [-7.98, 7.978, 9.868], [-4.004, 8.078, 9.922], [-3.995, 4.044, 10.002], [0.057, 1.981, 11.304], [-4.201, 10.049, 11.309], [-3.98, 6.087, 11.399], [-0.164, 5.971, 11.391], [1.95, 5.493, 12.837], [-2.172, 10.051, 13.008], [-2.295, 6.102, 13.763], [-6.818, 8.848, 13.895], [-3.319, 3.545, 15.013], [-4.55, 10.327, 15.178], [-2.155, 8.46, 15.375], [2.704, 5.25, 15.456], [0.168, 3.785, 15.782], [-4.622, 6.986, 15.909], [-1.835, 5.989, 17.119], [-6.935, 9.043, 17.239], [-4.473, 4.584, 17.602], [2.554, 3.571, 17.658], [-3.284, 9.454, 17.971], [-2.348, 2.408, 17.908], [0.263, 3.841, 19.341], [-4.696, 6.896, 19.369], [-2.567, 4.696, 19.639], [-5.587, 9.689, 19.749], [-0.165, 0.282, 20.192], [-1.162, 7.289, 20.138]]}, "structure_relaxed_in_r2scan": {"lattice_angstrom": [[4.007, 4.007, 0.0], [-8.015, 8.015, 0.0], [4.327, -3.413, 37.222]], "species": ["Sn", "Sn", "Ta", "Ta", "Sn", "Sn", "Sn", "Sn", "Sn", "Ta", "Sn", "Se", "Se", "Se", "Se", "Zn", "Zn", "Zn", "Zn", "Se", "Se", "Se", "Se", "Zn", "Zn", "Zn", "Zn", "Se", "Se", "Se", "Se", "Zn", "Zn", "Zn", "Zn", "Se", "Se", "Se", "Se", "Zn", "Zn", "Zn", "Zn", "Se", "Se", "Se", "Se", "Zn", "Zn", "Zn", "Zn", "Se", "Se", "Se", "Se", "Zn", "Zn", "Zn", "Zn", "Se", "Se", "Se", "Se", "Zn", "Zn", "Zn", "Zn", "Se", "Se", "Se", "Se", "Zn", "Zn", "Zn", "Zn", "Se", "Se", "Se", "Se", "Sn", "Sn", "Sn", "Sn", "Sn", "Sn", "Ta", "Ta", "Sn", "Sn", "Sn", "Sn", "Ta", "Ta", "Sn", "Sn", "Sn", "Sn", "Ta", "Ta", "Sn", "Sn"], "cartesian_positions_angstrom": [[-2.488, 9.664, -16.065], [0.535, 4.935, -15.863], [-5.055, 8.372, -15.386], [-2.075, 3.399, -15.3], [-0.011, 1.093, -15.076], [-2.875, 6.216, -15.054], [2.631, 2.812, -13.826], [-0.457, 7.676, -13.622], [-5.982, 6.756, -13.384], [-3.319, 8.334, -13.211], [-0.211, 3.624, -13.069], [-3.897, 6.317, -11.454], [-0.006, 5.927, -11.424], [-0.044, 1.686, -11.283], [-4.082, 9.966, -11.225], [-1.92, 6.06, -9.932], [1.988, 6.004, -9.943], [-5.93, 6.127, -9.934], [1.878, 1.99, -9.846], [-2.04, 4.034, -8.548], [-1.964, 8.079, -8.543], [1.961, 4.019, -8.477], [-6.03, 8.025, -8.419], [-3.969, 8.033, -7.1], [-0.048, 4.02, -7.093], [-4.005, 4.029, -7.083], [3.958, 4.006, -7.055], [-0.012, 2.02, -5.664], [-0.007, 6.026, -5.672], [-3.997, 6.03, -5.67], [-4.008, 10.015, -5.655], [-6.011, 6.011, -4.25], [2.004, 2.004, -4.25], [-2.004, 2.004, -4.25], [-2.004, 6.011, -4.25], [-6.011, 8.014, -2.834], [2.004, 4.007, -2.834], [-2.004, 4.007, -2.834], [-2.004, 8.014, -2.834], [0.0, 8.014, -1.417], [-4.007, 8.014, -1.417], [4.007, 4.007, -1.417], [0.0, 4.007, -1.417], [-4.007, 6.011, 0.0], [-4.007, 10.018, 0.0], [0.0, 2.004, 0.0], [0.0, 6.011, 0.0], [-2.004, 2.004, 1.417], [-2.004, 6.011, 1.417], [-2.004, 10.018, 1.417], [2.004, 2.004, 1.417], [-2.004, 4.007, 2.834], [-2.004, 8.014, 2.834], [-6.011, 8.014, 2.834], [2.004, 4.007, 2.834], [4.007, 4.007, 4.25], [0.0, 4.007, 4.25], [0.0, 8.014, 4.25], [-4.007, 8.014, 4.25], [-0.006, 2.004, 5.667], [-0.012, 6.007, 5.669], [-3.997, 6.008, 5.667], [-3.997, 10.016, 5.668], [2.003, 1.996, 7.072], [1.992, 6.0, 7.075], [-2.007, 6.003, 7.102], [-1.989, 10.001, 7.085], [-5.98, 8.006, 8.474], [-2.036, 3.985, 8.519], [2.004, 4.002, 8.489], [-1.97, 8.002, 8.521], [-0.01, 4.004, 9.872], [-7.975, 7.959, 9.877], [-3.983, 8.061, 9.921], [-4.005, 4.005, 9.999], [0.057, 1.971, 11.298], [-4.182, 10.027, 11.311], [-3.95, 6.059, 11.362], [-0.209, 5.945, 11.395], [1.916, 5.488, 12.806], [-2.128, 10.089, 12.995], [-2.455, 6.098, 13.905], [-6.767, 8.901, 13.84], [-3.408, 3.522, 15.01], [-4.515, 10.359, 15.103], [-2.188, 8.474, 15.358], [2.691, 5.267, 15.39], [0.385, 3.52, 15.61], [-4.768, 7.042, 15.889], [-2.021, 6.196, 17.224], [-6.879, 8.944, 17.19], [-4.507, 4.655, 17.596], [2.537, 3.579, 17.578], [-3.299, 9.488, 17.993], [-2.308, 2.463, 17.836], [0.266, 3.905, 19.238], [-4.727, 6.914, 19.351], [-2.514, 4.714, 19.626], [-5.594, 9.668, 19.714], [-0.194, 0.286, 20.184], [-1.171, 7.423, 20.208]]}}, {"contact_face": "(001)", "contact_strains_percent": [-0.0, -3.9], "area_angstrom2": 80.3, "formula": "Se45Sn49Ta18Zn40", "electron_barrier_eV": 1.18, "hole_barrier_eV": 1.12, "interface_energy_J_per_m2": 0.69, "k_mesh": [6, 2, 1], "largest_force_eV_per_angstrom": 0.088, "relaxation_settled": true, "thickest_mixed_layer_angstrom": 0.0, "contact_atoms": 67, "contact_atoms_over_3.6_angstrom_from_the_semiconductors": 60, "structure_from_the_learned_potential": {"lattice_angstrom": [[4.007, 4.007, 0.0], [-12.022, 8.015, 0.0], [5.047, -0.827, 45.032]], "species": ["Sn", "Sn", "Sn", "Sn", "Sn", "Sn", "Sn", "Sn", "Sn", "Sn", "Sn", "Sn", "Se", "Se", "Se", "Se", "Se", "Zn", "Zn", "Zn", "Zn", "Zn", "Se", "Se", "Se", "Se", "Se", "Zn", "Zn", "Zn", "Zn", "Zn", "Se", "Se", "Se", "Se", "Se", "Zn", "Zn", "Zn", "Zn", "Zn", "Se", "Se", "Se", "Se", "Se", "Zn", "Zn", "Zn", "Zn", "Zn", "Se", "Se", "Se", "Se", "Se", "Zn", "Zn", "Zn", "Zn", "Zn", "Se", "Se", "Se", "Se", "Se", "Zn", "Zn", "Zn", "Zn", "Zn", "Se", "Se", "Se", "Se", "Se", "Zn", "Zn", "Zn", "Zn", "Zn", "Se", "Se", "Se", "Se", "Se", "Zn", "Zn", "Zn", "Zn", "Zn", "Se", "Se", "Se", "Se", "Se", "Sn", "Sn", "Sn", "Sn", "Sn", "Sn", "Sn", "Sn", "Sn", "Sn", "Sn", "Sn", "Sn", "Ta", "Ta", "Ta", "Ta", "Ta", "Ta", "Sn", "Sn", "Sn", "Sn", "Sn", "Sn", "Sn", "Sn", "Sn", "Sn", "Sn", "Sn", "Ta", "Ta", "Ta", "Ta", "Ta", "Ta", "Sn", "Sn", "Sn", "Sn", "Sn", "Sn", "Sn", "Sn", "Sn", "Sn", "Sn", "Sn", "Ta", "Ta", "Ta", "Ta", "Ta", "Ta"], "cartesian_positions_angstrom": [[-8.857, 10.753, -16.969], [-7.5, 5.425, -16.968], [-2.167, 4.085, -16.961], [-4.47, 6.083, -15.232], [0.075, 1.961, -15.18], [-9.866, 7.507, -15.105], [-6.429, 8.603, -15.102], [1.096, 5.15, -15.037], [-1.507, 7.08, -15.004], [-3.577, 3.97, -12.906], [-8.121, 8.041, -12.853], [-0.522, 3.98, -12.853], [-8.001, 5.847, -11.478], [-8.041, 10.2, -11.427], [-4.002, 6.116, -11.392], [0.024, 1.878, -11.342], [0.018, 6.006, -11.069], [-6.003, 10.008, -10.033], [-6.029, 5.996, -9.999], [-9.988, 10.04, -9.94], [-2.147, 6.031, -9.827], [-1.846, 1.982, -9.801], [-6.012, 8.017, -8.576], [-10.009, 7.996, -8.564], [-6.045, 4.049, -8.486], [-2.001, 4.012, -8.449], [2.035, 3.975, -8.45], [-8.007, 8.01, -7.135], [-4.05, 8.035, -7.089], [-4.031, 4.013, -7.07], [-11.967, 7.99, -7.075], [0.016, 4.011, -7.052], [0.007, 1.989, -5.664], [-8.02, 6.027, -5.675], [-8.008, 9.993, -5.673], [-0.002, 6.019, -5.656], [-4.014, 6.026, -5.67], [-6.011, 10.018, -4.25], [-2.004, 6.011, -4.25], [-6.011, 6.011, -4.25], [2.004, 2.004, -4.25], [-2.004, 2.004, -4.25], [-10.018, 8.014, -2.834], [-2.004, 8.014, -2.834], [-6.011, 8.014, -2.834], [2.004, 4.007, -2.834], [-2.004, 4.007, -2.834], [-4.007, 8.014, -1.417], [0.0, 4.007, -1.417], [-4.007, 4.007, -1.417], [-8.014, 8.014, -1.417], [0.0, 0.0, -1.417], [-8.014, 6.011, 0.0], [0.0, 6.011, 0.0], [-4.007, 6.011, 0.0], [-8.014, 10.018, 0.0], [0.0, 2.004, 0.0], [-2.004, 6.011, 1.417], [2.004, 2.004, 1.417], [-2.004, 2.004, 1.417], [-6.011, 6.011, 1.417], [-6.011, 10.018, 1.417], [-2.004, 8.014, 2.834], [2.004, 4.007, 2.834], [-2.004, 4.007, 2.834], [-6.011, 8.014, 2.834], [-10.018, 8.014, 2.834], [0.0, 4.007, 4.25], [-8.014, 8.014, 4.25], [0.0, 0.0, 4.25], [-4.007, 4.007, 4.25], [-4.007, 8.014, 4.25], [0.013, 6.006, 5.669], [-8.024, 10.019, 5.672], [-0.02, 2.005, 5.67], [-4.003, 6.011, 5.668], [-8.021, 6.012, 5.661], [-6.017, 6.005, 7.066], [-6.011, 10.023, 7.076], [1.979, 2.03, 7.078], [-1.989, 5.982, 7.077], [-2.01, 2.003, 7.121], [-5.972, 4.0, 8.473], [-10.04, 8.027, 8.486], [-6.002, 8.012, 8.495], [-1.983, 4.011, 8.536], [2.019, 3.994, 8.541], [-8.036, 8.138, 9.85], [-3.958, 7.885, 9.85], [-3.988, 4.039, 9.96], [-11.982, 7.989, 9.98], [0.051, 4.008, 9.999], [-8.035, 6.004, 11.178], [-0.309, 6.039, 11.291], [-0.329, 1.984, 11.291], [-8.158, 10.003, 11.407], [-3.884, 6.02, 11.414], [-5.983, 6.478, 12.88], [-6.08, 9.48, 12.931], [0.392, 1.773, 13.766], [0.218, 6.218, 13.817], [1.969, 4.089, 14.987], [-1.385, 3.887, 14.994], [-6.642, 4.765, 15.169], [-9.031, 7.073, 15.191], [-3.588, 5.959, 15.262], [-8.041, 9.842, 15.351], [-0.449, 6.627, 16.985], [0.884, 1.227, 17.02], [-5.799, 7.935, 17.04], [2.878, 3.24, 17.632], [-7.805, 5.929, 17.606], [-2.452, 4.616, 17.622], [0.222, 3.931, 17.628], [-6.479, 10.583, 17.718], [-5.117, 5.282, 17.685], [-1.788, 1.93, 18.51], [-8.484, 8.582, 18.635], [-3.106, 7.284, 18.602], [1.323, 2.835, 20.116], [-5.339, 9.496, 20.141], [-4.0, 4.16, 20.124], [-7.599, 11.711, 20.141], [-6.252, 6.359, 20.134], [-0.901, 5.029, 20.106], [-1.791, 1.921, 21.605], [-8.475, 8.596, 21.677], [-3.124, 7.263, 21.661], [0.874, 1.257, 22.51], [-5.797, 7.926, 22.52], [-0.451, 6.593, 22.501], [2.877, 3.26, 22.605], [-7.801, 5.922, 22.61], [-2.454, 4.593, 22.594], [0.209, 3.924, 23.446], [-6.471, 10.601, 23.462], [-5.128, 5.252, 23.469], [-9.602, 9.694, 24.984], [-4.252, 8.353, 24.995], [-2.916, 3.024, 24.965], [-0.669, 0.83, 24.98], [-7.346, 7.49, 24.985], [-2.007, 6.169, 24.982], [-6.482, 10.606, 26.532], [-5.129, 5.262, 26.521], [0.219, 3.917, 26.512], [-8.48, 8.59, 27.414], [-3.127, 7.261, 27.468], [-1.797, 1.925, 27.405], [0.869, 1.254, 27.534], [-5.813, 7.921, 27.504], [-0.449, 6.599, 27.475]]}, "structure_relaxed_in_r2scan": {"lattice_angstrom": [[4.007, 4.007, 0.0], [-12.022, 8.015, 0.0], [5.041, -0.826, 44.963]], "species": ["Sn", "Sn", "Sn", "Sn", "Sn", "Sn", "Sn", "Sn", "Sn", "Sn", "Sn", "Sn", "Se", "Se", "Se", "Se", "Se", "Zn", "Zn", "Zn", "Zn", "Zn", "Se", "Se", "Se", "Se", "Se", "Zn", "Zn", "Zn", "Zn", "Zn", "Se", "Se", "Se", "Se", "Se", "Zn", "Zn", "Zn", "Zn", "Zn", "Se", "Se", "Se", "Se", "Se", "Zn", "Zn", "Zn", "Zn", "Zn", "Se", "Se", "Se", "Se", "Se", "Zn", "Zn", "Zn", "Zn", "Zn", "Se", "Se", "Se", "Se", "Se", "Zn", "Zn", "Zn", "Zn", "Zn", "Se", "Se", "Se", "Se", "Se", "Zn", "Zn", "Zn", "Zn", "Zn", "Se", "Se", "Se", "Se", "Se", "Zn", "Zn", "Zn", "Zn", "Zn", "Se", "Se", "Se", "Se", "Se", "Sn", "Sn", "Sn", "Sn", "Sn", "Sn", "Sn", "Sn", "Sn", "Sn", "Sn", "Sn", "Sn", "Ta", "Ta", "Ta", "Ta", "Ta", "Ta", "Sn", "Sn", "Sn", "Sn", "Sn", "Sn", "Sn", "Sn", "Sn", "Sn", "Sn", "Sn", "Ta", "Ta", "Ta", "Ta", "Ta", "Ta", "Sn", "Sn", "Sn", "Sn", "Sn", "Sn", "Sn", "Sn", "Sn", "Sn", "Sn", "Sn", "Ta", "Ta", "Ta", "Ta", "Ta", "Ta"], "cartesian_positions_angstrom": [[-8.847, 10.736, -16.833], [-7.502, 5.437, -16.834], [-2.168, 4.085, -16.856], [-4.466, 6.035, -15.279], [0.112, 2.016, -15.205], [-9.865, 7.478, -15.061], [-6.426, 8.674, -15.09], [1.093, 5.157, -14.987], [-1.438, 7.083, -14.962], [-3.55, 3.908, -12.793], [-8.095, 8.029, -12.879], [-0.531, 4.042, -12.78], [-8.014, 5.837, -11.501], [-8.048, 10.201, -11.473], [-4.029, 6.119, -11.405], [0.028, 1.872, -11.37], [0.014, 5.996, -10.966], [-6.018, 10.012, -10.057], [-6.052, 6.0, -10.012], [-9.984, 10.034, -9.968], [-2.198, 6.04, -9.807], [-1.798, 1.973, -9.778], [-6.022, 8.021, -8.586], [-10.012, 7.994, -8.575], [-6.061, 4.062, -8.48], [-2.005, 4.013, -8.437], [2.046, 3.957, -8.45], [-8.013, 8.009, -7.144], [-4.068, 8.041, -7.091], [-4.042, 4.01, -7.07], [-11.959, 7.983, -7.077], [0.022, 4.012, -7.056], [0.008, 1.987, -5.669], [-8.022, 6.03, -5.676], [-8.006, 9.989, -5.674], [-0.002, 6.018, -5.657], [-4.016, 6.028, -5.673], [-6.011, 10.018, -4.25], [-2.004, 6.011, -4.25], [-6.011, 6.011, -4.25], [2.004, 2.004, -4.25], [-2.004, 2.004, -4.25], [-10.018, 8.014, -2.834], [-2.004, 8.014, -2.834], [-6.011, 8.014, -2.834], [2.004, 4.007, -2.834], [-2.004, 4.007, -2.834], [-4.007, 8.014, -1.417], [0.0, 4.007, -1.417], [-4.007, 4.007, -1.417], [-8.014, 8.014, -1.417], [0.0, 0.0, -1.417], [-8.014, 6.011, 0.0], [0.0, 6.011, 0.0], [-4.007, 6.011, 0.0], [-8.014, 10.018, 0.0], [0.0, 2.004, 0.0], [-2.004, 6.011, 1.417], [2.004, 2.004, 1.417], [-2.004, 2.004, 1.417], [-6.011, 6.011, 1.417], [-6.011, 10.018, 1.417], [-2.004, 8.014, 2.834], [2.004, 4.007, 2.834], [-2.004, 4.007, 2.834], [-6.011, 8.014, 2.834], [-10.018, 8.014, 2.834], [0.0, 4.007, 4.25], [-8.014, 8.014, 4.25], [0.0, 0.0, 4.25], [-4.007, 4.007, 4.25], [-4.007, 8.014, 4.25], [0.016, 6.006, 5.673], [-8.024, 10.021, 5.672], [-0.022, 2.007, 5.675], [-3.998, 6.011, 5.669], [-8.015, 6.013, 5.661], [-6.013, 6.001, 7.07], [-6.009, 10.033, 7.073], [1.978, 2.04, 7.081], [-1.985, 5.982, 7.086], [-2.012, 2.003, 7.138], [-5.968, 3.998, 8.483], [-10.037, 8.038, 8.486], [-5.997, 8.019, 8.475], [-1.997, 4.016, 8.545], [2.027, 3.993, 8.556], [-8.022, 8.169, 9.841], [-3.964, 7.884, 9.852], [-3.999, 4.069, 9.989], [-11.963, 7.982, 10.004], [0.043, 3.985, 9.996], [-8.042, 6.025, 11.144], [-0.263, 6.029, 11.3], [-0.378, 1.98, 11.316], [-8.116, 10.0, 11.43], [-3.922, 6.048, 11.443], [-6.062, 6.458, 12.903], [-6.03, 9.516, 12.988], [0.49, 1.964, 13.755], [0.104, 6.039, 13.849], [2.087, 4.254, 15.053], [-1.498, 3.694, 15.058], [-6.644, 4.667, 15.199], [-8.982, 7.171, 15.225], [-3.583, 5.836, 15.207], [-8.049, 9.937, 15.277], [-0.425, 6.627, 16.915], [0.852, 1.209, 16.925], [-5.802, 7.927, 16.941], [2.862, 3.236, 17.644], [-7.806, 5.923, 17.586], [-2.429, 4.614, 17.647], [0.22, 3.92, 17.618], [-6.493, 10.562, 17.685], [-5.106, 5.285, 17.658], [-1.783, 1.921, 18.612], [-8.492, 8.564, 18.619], [-3.11, 7.283, 18.588], [1.312, 2.822, 20.114], [-5.325, 9.489, 20.113], [-4.003, 4.145, 20.108], [-7.605, 11.704, 20.127], [-6.269, 6.366, 20.099], [-0.896, 5.046, 20.096], [-1.787, 1.916, 21.582], [-8.476, 8.603, 21.608], [-3.129, 7.253, 21.604], [0.874, 1.246, 22.523], [-5.796, 7.927, 22.511], [-0.454, 6.596, 22.509], [2.878, 3.253, 22.58], [-7.799, 5.922, 22.569], [-2.459, 4.592, 22.565], [0.206, 3.919, 23.45], [-6.464, 10.601, 23.473], [-5.126, 5.256, 23.485], [-9.586, 9.692, 24.974], [-4.258, 8.37, 24.978], [-2.908, 3.04, 24.953], [-0.676, 0.806, 24.968], [-7.353, 7.485, 24.967], [-2.004, 6.161, 24.966], [-6.481, 10.584, 26.486], [-5.133, 5.262, 26.46], [0.21, 3.939, 26.474], [-8.488, 8.576, 27.403], [-3.127, 7.262, 27.447], [-1.778, 1.938, 27.368], [0.87, 1.256, 27.502], [-5.816, 7.901, 27.488], [-0.44, 6.62, 27.464]]}}, {"contact_face": "(001)", "contact_strains_percent": [-0.1, -3.8], "area_angstrom2": 80.3, "formula": "Se45Sn36Ta12Zn40", "electron_barrier_eV": 1.37, "hole_barrier_eV": 0.92, "interface_energy_J_per_m2": 0.7, "k_mesh": [6, 2, 1], "largest_force_eV_per_angstrom": 0.053, "relaxation_settled": true, "thickest_mixed_layer_angstrom": 0.0, "contact_atoms": 48, "contact_atoms_over_3.6_angstrom_from_the_semiconductors": 42, "structure_from_the_learned_potential": {"lattice_angstrom": [[4.007, 4.007, 0.0], [-12.022, 8.015, 0.0], [-1.116, 0.228, 39.811]], "species": ["Sn", "Sn", "Sn", "Sn", "Sn", "Sn", "Sn", "Sn", "Sn", "Sn", "Sn", "Sn", "Se", "Se", "Se", "Se", "Se", "Zn", "Zn", "Zn", "Zn", "Zn", "Se", "Se", "Se", "Se", "Se", "Zn", "Zn", "Zn", "Zn", "Zn", "Se", "Se", "Se", "Se", "Se", "Zn", "Zn", "Zn", "Zn", "Zn", "Se", "Se", "Se", "Se", "Se", "Zn", "Zn", "Zn", "Zn", "Zn", "Se", "Se", "Se", "Se", "Se", "Zn", "Zn", "Zn", "Zn", "Zn", "Se", "Se", "Se", "Se", "Se", "Zn", "Zn", "Zn", "Zn", "Zn", "Se", "Se", "Se", "Se", "Se", "Zn", "Zn", "Zn", "Zn", "Zn", "Se", "Se", "Se", "Se", "Se", "Zn", "Zn", "Zn", "Zn", "Zn", "Se", "Se", "Se", "Se", "Se", "Sn", "Sn", "Sn", "Sn", "Sn", "Sn", "Sn", "Sn", "Sn", "Sn", "Sn", "Sn", "Ta", "Ta", "Ta", "Ta", "Ta", "Ta", "Sn", "Sn", "Sn", "Sn", "Sn", "Sn", "Sn", "Sn", "Sn", "Sn", "Sn", "Sn", "Ta", "Ta", "Ta", "Ta", "Ta", "Ta"], "cartesian_positions_angstrom": [[-6.057, 8.524, -16.817], [0.614, 1.834, -16.8], [-4.756, 3.184, -16.74], [-3.802, 6.696, -15.158], [-8.386, 10.499, -15.111], [1.769, 5.078, -15.058], [-6.901, 5.477, -14.949], [-1.824, 4.001, -14.891], [-9.406, 7.575, -14.886], [-4.478, 4.302, -13.172], [0.212, 4.066, -12.834], [-7.301, 7.93, -12.767], [0.047, 1.878, -11.445], [-7.989, 10.142, -11.398], [-4.077, 6.172, -11.342], [-8.029, 5.846, -11.3], [-0.012, 6.138, -11.245], [-9.952, 9.98, -9.983], [-1.89, 2.033, -9.927], [-6.035, 10.058, -9.93], [-2.122, 5.98, -9.894], [-6.062, 5.99, -9.884], [2.025, 4.004, -8.557], [-6.017, 8.026, -8.496], [-1.993, 3.998, -8.489], [-10.023, 8.037, -8.492], [-2.012, 7.985, -8.477], [0.039, 4.013, -7.101], [-8.01, 8.023, -7.088], [4.005, 4.015, -7.089], [-4.028, 8.017, -7.073], [-4.013, 3.99, -7.074], [0.0, 2.014, -5.672], [-8.016, 6.017, -5.662], [-8.018, 10.028, -5.664], [0.005, 5.999, -5.663], [-4.008, 6.001, -5.665], [-6.011, 10.018, -4.25], [-2.004, 6.011, -4.25], [-6.011, 6.011, -4.25], [2.004, 2.004, -4.25], [-2.004, 2.004, -4.25], [-10.018, 8.014, -2.834], [-2.004, 8.014, -2.834], [-6.011, 8.014, -2.834], [2.004, 4.007, -2.834], [-2.004, 4.007, -2.834], [-4.007, 8.014, -1.417], [0.0, 4.007, -1.417], [-4.007, 4.007, -1.417], [-8.014, 8.014, -1.417], [0.0, 0.0, -1.417], [-8.014, 6.011, 0.0], [0.0, 6.011, 0.0], [-4.007, 6.011, 0.0], [-8.014, 10.018, 0.0], [0.0, 2.004, 0.0], [-2.004, 6.011, 1.417], [2.004, 2.004, 1.417], [-2.004, 2.004, 1.417], [-6.011, 6.011, 1.417], [-6.011, 10.018, 1.417], [-2.004, 8.014, 2.834], [2.004, 4.007, 2.834], [-2.004, 4.007, 2.834], [-6.011, 8.014, 2.834], [-10.018, 8.014, 2.834], [0.0, 4.007, 4.25], [-8.014, 8.014, 4.25], [0.0, 0.0, 4.25], [-4.007, 4.007, 4.25], [-4.007, 8.014, 4.25], [-0.013, 6.014, 5.664], [-8.006, 10.018, 5.666], [-0.007, 2.004, 5.662], [-4.021, 6.01, 5.673], [-8.006, 6.005, 5.663], [-5.995, 10.026, 7.076], [2.0, 2.025, 7.074], [-2.014, 2.001, 7.084], [-2.014, 6.016, 7.089], [-6.02, 5.975, 7.101], [-2.032, 4.012, 8.488], [-9.993, 8.024, 8.481], [-6.006, 8.005, 8.492], [1.99, 4.015, 8.495], [-2.008, 7.996, 8.556], [0.016, 0.057, 9.889], [-7.988, 8.137, 9.898], [-0.044, 4.031, 9.922], [-4.042, 7.898, 9.93], [-3.974, 3.944, 9.981], [-8.14, 6.025, 11.246], [0.157, 2.025, 11.302], [-8.182, 10.092, 11.342], [-0.142, 5.985, 11.388], [-3.886, 5.962, 11.447], [2.071, 5.317, 12.77], [-6.07, 5.79, 12.844], [-6.306, 10.468, 13.169], [-1.573, 3.41, 14.886], [-6.01, 7.832, 14.884], [0.536, 0.888, 14.904], [-0.504, 6.402, 15.101], [-3.094, 8.251, 15.071], [-8.712, 9.796, 15.161], [-9.185, 6.765, 16.723], [-3.836, 5.394, 16.794], [1.495, 4.074, 16.782], [-1.174, 4.737, 17.442], [-7.854, 11.414, 17.419], [-6.503, 6.08, 17.363], [-1.839, 7.402, 17.528], [-0.509, 2.068, 17.45], [-7.17, 8.754, 17.458], [-4.508, 8.1, 18.37], [-3.168, 2.721, 18.389], [-9.858, 9.403, 18.383], [-2.29, 5.845, 19.947], [3.041, 4.52, 19.879], [-7.625, 7.188, 19.87], [-0.071, 3.614, 19.912], [-6.716, 10.309, 19.893], [-5.394, 4.958, 19.906], [-4.489, 8.086, 21.397], [-3.198, 2.735, 21.445], [-9.84, 9.411, 21.427], [-3.851, 5.399, 22.356], [1.504, 4.065, 22.294], [-9.183, 6.752, 22.328], [-1.176, 4.729, 22.45], [-7.848, 11.42, 22.372], [-6.508, 6.086, 22.359]]}, "structure_relaxed_in_r2scan": {"lattice_angstrom": [[4.007, 4.007, 0.0], [-12.022, 8.015, 0.0], [-1.074, 0.288, 39.778]], "species": ["Sn", "Sn", "Sn", "Sn", "Sn", "Sn", "Sn", "Sn", "Sn", "Sn", "Sn", "Sn", "Se", "Se", "Se", "Se", "Se", "Zn", "Zn", "Zn", "Zn", "Zn", "Se", "Se", "Se", "Se", "Se", "Zn", "Zn", "Zn", "Zn", "Zn", "Se", "Se", "Se", "Se", "Se", "Zn", "Zn", "Zn", "Zn", "Zn", "Se", "Se", "Se", "Se", "Se", "Zn", "Zn", "Zn", "Zn", "Zn", "Se", "Se", "Se", "Se", "Se", "Zn", "Zn", "Zn", "Zn", "Zn", "Se", "Se", "Se", "Se", "Se", "Zn", "Zn", "Zn", "Zn", "Zn", "Se", "Se", "Se", "Se", "Se", "Zn", "Zn", "Zn", "Zn", "Zn", "Se", "Se", "Se", "Se", "Se", "Zn", "Zn", "Zn", "Zn", "Zn", "Se", "Se", "Se", "Se", "Se", "Sn", "Sn", "Sn", "Sn", "Sn", "Sn", "Sn", "Sn", "Sn", "Sn", "Sn", "Sn", "Ta", "Ta", "Ta", "Ta", "Ta", "Ta", "Sn", "Sn", "Sn", "Sn", "Sn", "Sn", "Sn", "Sn", "Sn", "Sn", "Sn", "Sn", "Ta", "Ta", "Ta", "Ta", "Ta", "Ta"], "cartesian_positions_angstrom": [[-6.079, 8.479, -16.654], [0.618, 1.775, -16.645], [-4.84, 3.133, -16.536], [-3.858, 6.635, -15.142], [-8.303, 10.641, -15.037], [1.734, 4.978, -14.979], [-6.93, 5.382, -14.936], [-1.885, 3.829, -14.886], [-9.289, 7.652, -14.984], [-4.462, 4.382, -13.192], [0.074, 4.105, -12.82], [-7.228, 7.927, -12.774], [0.046, 1.887, -11.482], [-7.979, 10.124, -11.418], [-4.073, 6.186, -11.313], [-8.018, 5.874, -11.308], [-0.025, 6.183, -11.254], [-9.95, 9.982, -10.006], [-1.875, 2.03, -9.941], [-6.027, 10.074, -9.937], [-2.118, 5.99, -9.874], [-6.067, 5.998, -9.866], [2.025, 4.004, -8.57], [-6.017, 8.042, -8.493], [-1.988, 3.993, -8.492], [-10.028, 8.049, -8.501], [-2.014, 7.995, -8.463], [0.044, 4.012, -7.106], [-8.015, 8.03, -7.093], [4.001, 4.017, -7.098], [-4.035, 8.023, -7.069], [-4.009, 3.992, -7.072], [0.001, 2.014, -5.676], [-8.017, 6.025, -5.664], [-8.018, 10.034, -5.668], [0.007, 5.997, -5.667], [-4.007, 6.004, -5.666], [-6.011, 10.018, -4.25], [-2.004, 6.011, -4.25], [-6.011, 6.011, -4.25], [2.004, 2.004, -4.25], [-2.004, 2.004, -4.25], [-10.018, 8.014, -2.834], [-2.004, 8.014, -2.834], [-6.011, 8.014, -2.834], [2.004, 4.007, -2.834], [-2.004, 4.007, -2.834], [-4.007, 8.014, -1.417], [0.0, 4.007, -1.417], [-4.007, 4.007, -1.417], [-8.014, 8.014, -1.417], [0.0, 0.0, -1.417], [-8.014, 6.011, 0.0], [0.0, 6.011, 0.0], [-4.007, 6.011, 0.0], [-8.014, 10.018, 0.0], [0.0, 2.004, 0.0], [-2.004, 6.011, 1.417], [2.004, 2.004, 1.417], [-2.004, 2.004, 1.417], [-6.011, 6.011, 1.417], [-6.011, 10.018, 1.417], [-2.004, 8.014, 2.834], [2.004, 4.007, 2.834], [-2.004, 4.007, 2.834], [-6.011, 8.014, 2.834], [-10.018, 8.014, 2.834], [0.0, 4.007, 4.25], [-8.014, 8.014, 4.25], [0.0, 0.0, 4.25], [-4.007, 4.007, 4.25], [-4.007, 8.014, 4.25], [-0.018, 6.014, 5.67], [-8.011, 10.017, 5.668], [-0.016, 2.005, 5.666], [-4.021, 6.01, 5.678], [-8.004, 6.003, 5.668], [-5.998, 10.019, 7.072], [1.991, 2.028, 7.073], [-2.022, 2.003, 7.095], [-2.017, 6.016, 7.099], [-6.02, 5.963, 7.107], [-2.045, 4.016, 8.504], [-10.006, 8.02, 8.468], [-6.002, 7.997, 8.493], [1.973, 4.011, 8.497], [-2.006, 7.99, 8.574], [0.006, 0.053, 9.874], [-7.999, 8.132, 9.872], [-0.062, 4.025, 9.939], [-4.042, 7.87, 9.942], [-3.977, 3.935, 10.012], [-8.178, 6.03, 11.25], [0.133, 2.008, 11.306], [-8.199, 10.074, 11.326], [-0.124, 5.973, 11.425], [-3.897, 5.959, 11.494], [2.082, 5.25, 12.782], [-6.112, 5.896, 12.844], [-6.346, 10.432, 13.155], [-1.66, 3.301, 14.972], [-5.869, 7.876, 14.903], [0.583, 0.856, 14.888], [-0.62, 6.304, 15.082], [-3.02, 8.277, 15.023], [-8.692, 9.849, 15.15], [-9.169, 6.817, 16.572], [-3.817, 5.39, 16.752], [1.502, 4.094, 16.618], [-1.166, 4.73, 17.474], [-7.843, 11.436, 17.406], [-6.487, 6.097, 17.324], [-1.832, 7.399, 17.553], [-0.505, 2.065, 17.473], [-7.153, 8.776, 17.45], [-4.496, 8.131, 18.321], [-3.162, 2.722, 18.361], [-9.842, 9.434, 18.302], [-2.285, 5.841, 19.954], [3.048, 4.561, 19.865], [-7.609, 7.2, 19.83], [-0.031, 3.622, 19.909], [-6.691, 10.301, 19.862], [-5.377, 4.946, 19.887], [-4.482, 8.087, 21.391], [-3.204, 2.741, 21.484], [-9.83, 9.437, 21.399], [-3.847, 5.402, 22.306], [1.535, 4.088, 22.237], [-9.152, 6.78, 22.242], [-1.173, 4.733, 22.502], [-7.818, 11.436, 22.333], [-6.502, 6.091, 22.351]]}}], "notes_on_the_results": {"notes": ["in cells 1, 2 and 3 the two interfaces together are rich in the semiconductor's anions, as the search could choose among a face's endings and add atoms; a real contact with fewer to draw on could have another barrier", "the search could add or remove atoms at the chemical potentials given, as if from a reservoir, and the interface energy includes what that gained; had the two crystals been their only source, with pure elements left over, the same cells would give 1.16 J/m², or less if those elements reacted in turn", "the calculated gap is 0.2 to 0.4 eV narrower than the measured one"]}, "run_times": ["structure search with the learned potential PET-MAD, 3 runs (101 to 152 atoms): 502 to 1,436 s each on 16 vCPUs (AMD EPYC).", "r²SCAN relaxation in our DFT code, 3 runs (101 to 152 atoms): 159 to 412 s each on 16 vCPUs (AMD EPYC, Intel Xeon).", "r²SCAN single point in our DFT code (101 atoms): 487 s on 16 vCPUs (AMD EPYC).", "r²SCAN single point in our DFT code (152 atoms): 158 s on 60 vCPUs (Intel Xeon).", "r²SCAN single point in our DFT code (133 atoms): 201 s on 16 vCPUs (AMD EPYC)."]}